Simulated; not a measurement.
{"formula": "BaAgScS3", "space_group": "Pnma", "property": "point defect", "of": {"defect": "Mn on Sc's site"}, "method": {"name": "HSE06 supercell at one k-point, with the atoms held where r²SCAN left them after a search in PBEsol, and corrected for its size", "program": "VASP 6.6.1, with our DFT code for the band gap and the permittivities, and pydefect 0.10.1 for the correction", "known_error": "Twelve levels of V to Ni in five semiconductors, none an oxide or halide, lay 0.2 eV too near the valence band on average and up to 0.75."}, "notes": ["Charges from +4 to −2 were calculated, in a supercell of 72 atoms whose images lie 10.1 Å apart. There, at one mean-value k-point, away from Γ, VASP relaxed 42 defect structures with PBEsol, and then, with r²SCAN, the best at each charge that the defect held. A relaxation stops, often at its first step in the second functional, once it is predicted to gain under 4 meV more in the first or 8 meV in the second, and that gain is counted. One that runs out of steps may have up to 50 meV left. The size correction (after Kumagai and Oba) uses a static permittivity of 13 to 20 by axis.", "VASP then ran HSE06 on five of the defect's structures and on the perfect cell, with the atoms held. Those are the states that were stable in r²SCAN or might become so, with any other spin that lay lowest in PBEsol but that neither of the two could hold, and the hybrid hasn't tested any other charge. The valence-band top is the perfect cell's highest level, moved by r²SCAN's step from its k-point to the true top, and the gap of 1.9 eV is HSE06's by our DFT code.", "Only the nearest neighbours are listed, so longer bonds may be left out.", "The remaining notes are on the crystal's structure and ground state.", "r²SCAN puts Cu's and Ag's filled d levels too high, so such a compound's gap is typically 0.6 to 1.1 eV too narrow, and can close."], "caution": "Some of these results are doubtful; see the notes after them.", "values": {"host_band_gap_eV": 1.88, "stable_charges": [0, -1], "transition_levels": [{"charges": "0/-1", "above_valence_band_eV": 0.16, "below_conduction_band_eV": 1.73}]}, "structure": {"cell": {"a": 13.721, "b": 4.006, "c": 10.132}, "sites": [["Ag", "4c", 0.0047, 0.25, 0.0959], ["Ba", "4c", 0.2651, 0.25, 0.5464], ["Sc", "4c", 0.4837, 0.25, 0.838], ["S", "4c", 0.1073, 0.25, 0.8612], ["S", "4c", 0.136, 0.25, 0.2666], ["S", "4c", 0.4097, 0.25, 0.0684]], "relaxed_in": "r²SCAN", "starting_structure": "a calculated one from the Open Quantum Materials Database"}, "ground_state": {"method": "r²SCAN", "program": "our DFT code", "energy_above_hull_meV_per_atom": 22, "magnetic_order": "none"}, "notes_on_the_results": {"notes": ["As the Fermi level rises through the gap, the defect's charge goes from 0 to −1. (0/−1) lies 0.16 eV above the valence-band top and 1.73 eV below the conduction-band bottom. No positive state was found to be stable in the gap (though the crossing (+1/0) lies only 0.37 eV inside the valence band).", "Counting from the valence-band top, the study from r²SCAN's energies, in the same gap, has (0/−1) at 0.52 eV.", "At a charge of 0, with four unpaired electrons and 93% of the atoms' spin on one Mn, it has 5 S at 2.36 to 2.77 Å, where Sc had 6 S at 2.55 to 2.69 Å (of which 1 S is now 3.28 Å away), and lies 0.3 Å off the site. At a charge of −1, with five unpaired electrons and 97% of the atoms' spin on one Mn, it has 5 S at 2.49 to 2.84 Å, where Sc had 6 S at 2.55 to 2.69 Å (of which 1 S is now 3.16 Å away).", "In HSE06 some of the charge is in a band at a charge of +2 and −2, so those are left out.", "At a charge of +1 at least one starting structure didn't settle, or rearranged the whole cell, and is left out. Where Mn has a partly filled d or f shell, its levels are less sure, since its structures and spins come from semilocal functionals, and a hybrid too can misplace such a shell."]}, "run_times": {"this_property": ["Our DFT code, r²SCAN single point (24 atoms, 20 k-points): 15 s on 4 vCPUs (Intel Xeon).", "Our DFT code, HSE06 single point (24 atoms, 32 k-points): 2.3 min on 32 vCPUs (Intel Xeon).", "Our DFT code, r²SCAN single point with band energies (24 atoms, 63 k-points, bands at 4 k-points): 12 s on 16 vCPUs (Intel Xeon).", "Our DFT code, r²SCAN DFPT Γ-point phonons, permittivity and Born charges with their ground state (24 atoms, 48 k-points, further k-points of its own for the field's response): 4.8 min on 16 vCPUs (Intel Xeon).", "pydefect, finite-size charge corrections, 43 runs: 1 to 3 s each on 4 vCPUs, summing to 93 s.", "Its runs, timed or not, include those on the perfect crystal, and the semilocal search for the defect's structures."]}}